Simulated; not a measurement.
{"formula": "PbZrSiO5", "space_group": "C2/c", "property": "band gap", "method": {"name": "HSE06, without phonons or spin–orbit coupling, but for the values that name the coupling", "program": "dft", "known_error": "In our tests on 56 compounds of Tl, Pb or Bi, HSE06 without spin–orbit coupling missed the measured gap by 0.5 eV on average, and was usually too wide."}, "notes": ["HSE06's band edges were sought on its k-mesh, at points where the ground state's bands lie at or near their edges, and where its own levels pointed to a narrower gap. So a place that symmetry doesn't fix is usually taken from those bands, and is only rough.", "The change that spin–orbit coupling makes to the gap is from HSE06 made self-consistent with it.", "In our tests on 16 gaps under 4 eV, HSE06 with the coupling was 0.2 eV narrower than measured on average, and it can be 1 eV narrower in an ionic crystal.", "Coordinates of k are in the reciprocal axes of the conventional cell."], "values": {"band_gap_eV": 4.68, "gap_type": "indirect", "valence_top_at": "Γ", "conduction_bottom_at": "near k = (0.39, 0.32, −0.47)", "least_direct_gap_eV": 4.86, "least_direct_gap_at": "near k = (0.29, 0, −0.33)", "band_gap_with_spin_orbit_eV": 4.32, "least_direct_gap_with_spin_orbit_eV": 4.49}, "structure": {"cell": {"a": 6.938, "b": 9.264, "c": 7.525, "beta": 114.3}, "sites": [["Pb", "4e", 0, 0.3271, 0.25], ["Zr", "4a", 0, 0, 0], ["Si", "4e", 0, 0.6833, 0.25], ["O", "4e", 0, 0.0774, 0.25], ["O", "8f", 0.093, 0.2125, 0.6244], ["O", "8f", 0.1852, 0.4215, 0.9005]], "relaxed_in": "r²SCAN", "starting_structure": "a calculated one from the Alexandria database"}, "ground_state": {"method": "r²SCAN", "program": "dft", "energy_above_hull_meV_per_atom": 37, "band_gap_eV": 3.91, "band_gap_with_spin_orbit_eV": 3.55, "magnetic_order": "none"}, "run_times": {"this_property": ["HSE06 single point with band energies, 2 runs (16 atoms): 15 s (24 k-points, bands at 5 k-points) and 17 s (3×3×3 k-mesh, bands at 3 k-points) on 16 vCPUs (Intel Xeon).", "HSE06+SOC single point with band energies (16 atoms, 3×3×3 k-mesh, bands at 3 k-points): 1.7 min on 16 vCPUs (Intel Xeon).", "Together these used 35 vCPU-minutes."]}}